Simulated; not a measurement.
{"formula": "Hf6FeBi2", "space_group": "P-62m", "property": "orbital make-up of the electronic states", "method": {"name": "r²SCAN, with Löwdin's projections of the states", "program": "our DFT code", "known_error": "In our tests on 61 crystals, our DFT code and VASP agreed within 0.05 eV on a centre and 1 point on a share nine times in ten, but another choice of orbitals often changes a share by 10 to 60% of itself, and typically moves a centre by 0.1 eV, or by 0.3 for an early metal's d and 0.7 for a metal's p."}, "notes": ["Our DFT code projects the states on free atoms' orbitals, made orthogonal by Löwdin's method, and our own script averages over energy, so counts and shares are approximate.", "A shell's centre is the mean energy of the middle 80% of its filled states, over all its element's atoms, and its marks are the means around their 10% and 90% points. Its count includes its share of the bonds, so a formally empty shell has one too.", "Energies are from the Fermi level, and states are counted down to −12 eV, or −17 for Hf 5d, Bi 6s and Bi 6p. A shell may have gaps between its marks, so its centre is a mean and needn't be a level. Weight in a distant band can pull a mark far out, and the centre too.", "Densities of states are of both spins, and are converged to about 5%, except beside narrow peaks and in dips. Those at the Fermi level are averaged over about 0.1 eV, so beside a steep edge they take in its tail.", "The rest of the states lies in shells that aren't named, such as most elements' outer s, or in no orbital, as between the atoms. Most metals' empty p shells aren't projected on, so their neighbours' counts and shares take in part of that weight.", "These states are calculated without spin–orbit coupling, which would split Bi 6p and Hf 5d.", "The remaining notes are on the crystal's structure and ground state.", "r²SCAN puts the magnetic metals Cr, Fe and Co too low in energy beside many of their compounds, so one that has been made can seem unstable, most of all where that element is among its competing phases.", "r²SCAN can give a metal moments that are too large, or that the real one lacks, and can choose the wrong order."], "caution": "The crystal's structure or ground state is in some doubt; see the notes after the results.", "values": {"filled_shells": {"Hf 5d": {"electrons_per_atom": 3.1, "centre_eV": -1.93, "lower_mark_eV": -4.9, "upper_mark_eV": -0.4}, "Fe 3d": {"electrons_per_atom": 6.8, "centre_eV": -2.27, "lower_mark_eV": -3.2, "upper_mark_eV": -0.7}, "Bi 6s": {"electrons_per_atom": 1.5, "centre_eV": -12.12, "lower_mark_eV": -12.8, "upper_mark_eV": -9.2}, "Bi 6p": {"electrons_per_atom": 3.6, "centre_eV": -3.88, "lower_mark_eV": -5.8, "upper_mark_eV": -1.6}}, "states_at_the_fermi_level_per_eV_per_atom": 0.59, "mean_states_per_eV_per_atom_in_ranges_from_the_fermi_level": {"−1.5 to 0 eV": 0.87, "−0.3 to 0 eV": 0.6, "0 to 0.3 eV": 0.64, "0 to 1.5 eV": 0.75}, "shares_at_the_fermi_level_percent": {"Hf 5d": 73, "Fe 3d": 18, "Bi 6p": 2, "the rest": 7}, "states_at_the_fermi_level_per_eV_per_atom_of_its_element": {"Hf 5d": 0.64, "Fe 3d": 0.95, "Bi 6s": 0.004, "Bi 6p": 0.051}}, "structure": {"cell": {"a": 7.809, "c": 3.653}, "sites": [["Hf", "3f", 0.3872, 0, 0], ["Hf", "3g", 0.7642, 0, 0.5], ["Fe", "1a", 0, 0, 0], ["Bi", "2d", "1/3", "2/3", 0.5]], "relaxed_in": "r²SCAN", "starting_structure": "a calculated one from the Open Quantum Materials Database"}, "ground_state": {"method": "r²SCAN", "program": "our DFT code", "energy_above_hull_meV_per_atom": 14, "magnetic_order": "antiferromagnetic", "kind_of_order_is_decided_in_this_method": false}, "repeats": [{"of": "the analysis of the shells", "report": ["Our own script projected VASP's r²SCAN states of our DFT code's structure on free atoms' orbitals, made orthogonal by Löwdin's method, so counts and shares are approximate.", "Filled states per atom, of the shells that this analysis covers, with their centre, and in brackets their mean energies around the 10% and the 90% mark: Hf 5d, 3.1 electrons at −1.93 eV (−4.91 to −0.40); Fe 3d, 6.8 electrons at −2.28 eV (−3.21 to −0.68); Bi 6s, 1.5 electrons at −12.13 eV (−12.79 to −9.21); Bi 6p, 3.6 electrons at −3.89 eV (−5.78 to −1.58).", "Energies are from the Fermi level, and states are counted down to −12 eV, or −17 for Hf 5d, Bi 6s and Bi 6p. A shell may have gaps between its marks, and a little weight in a distant band can pull either one far out."]}, {"of": "the analysis of the Fermi level", "report": ["Our own script projected VASP's r²SCAN states of our DFT code's structure on free atoms' orbitals, made orthogonal by Löwdin's method, so counts and shares are approximate.", "States at the Fermi level, per eV and per atom of each element: Hf 5d 0.640, Fe 3d 0.948, Bi 6s 0.004 and Bi 6p 0.050. So the states there are 73% Hf 5d, 18% Fe 3d, 2% Bi 6p and 7% in other orbitals.", "All the states, of both spins, per eV and atom: 0.585 at the Fermi level. Below it they average 0.597 over 0.3 eV and 0.885 over 1.5 eV, and above it 0.645 and 0.756.", "Within 1.5 eV of the Fermi level, and averaged over about 0.1 eV, that density is highest (1.17) at −1.45 eV, and stays above half of that from −2.38 to −0.12 eV, which reaches beyond those 1.5 eV. It is lowest (0.58) at −0.10 eV."]}], "notes_on_the_results": {"notes": ["Within 1.5 eV of the Fermi level the density of states, per eV and atom and averaged over about 0.1 eV, is highest (1.15) at −1.45 eV. Within 1.5 eV of the Fermi level it is lowest (0.58) at −0.10 eV.", "The remaining notes are on the crystal's structure and ground state.", "The magnetic order is undecided, since the lowest states are too close to rank with confidence.", "In its magnetic order, a distortion strains the crystal by up to 0.2% and shifts atoms by up to 0.04 Å, which is averaged out in the structure that is given."]}, "run_times": {"this_property": ["Our DFT code, r²SCAN single point with density of states (18 atoms, 150 k-points, 810-point k-mesh for the density of states, spin-polarised): 7.3 min on 16 vCPUs (Intel Xeon)."]}}